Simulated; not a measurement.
{"formula": "Sc5HfIn2", "space_group": "Pbam", "property": "relaxed structure and formation energy", "method": {"name": "r²SCAN", "program": "dft", "known_error": "On alloys and other crystals with few anions or none in our tests, it missed measured formation enthalpies by 0.05 eV per atom and volumes by 1.5% on average. Its competing phases and elements may have used any of our builds. Put on one zero, their energies agreed within 0.13 meV per atom in nine of ten, but about one magnetic run in fifty ended in another state."}, "notes": ["A learned potential took the relaxation's first steps, and DFT finished it. No distortion of lower symmetry was looked for, except any that an order of spins or orbitals brings, so the crystal may be unstable against one.", "The values with spin–orbit coupling rest on a further run, with no atom moved and the spins started along c. All the others leave it out.", "The hull is built from a list of measured and predicted phases of these elements, in the same method. Most of those were relaxed by a learned potential and then loosely by DFT, which in a few left the potential's cell as it was.", "In our tests the cohesive energies of 22 transition metals missed by 0.4 eV per atom on average, and a compound carries its elements' errors in proportion.", "The states at the Fermi level are averaged over about 0.1 eV.", "A label such as Sc1 counts that element's sites, in the structure's order.", "The formation energy is relative to hcp Sc (ferromagnetic in r²SCAN, unlike the real metal; the moments lower that metal by about 40 meV per Sc atom), hcp Hf and tetragonal In.", "Our list of phases has no other structure of this formula, so none was compared.", "r²SCAN can give a metal moments that are too large, or that the real one lacks, and can choose the wrong order."], "structure": {"cell": {"a": 6.38, "b": 12.761, "c": 4.495}, "sites": [["Sc", "2a", 0, 0, 0], ["Sc", "4g", -0.0024, 0.251, 0], ["Sc", "4h", 0.2474, 0.6229, 0.5], ["Hf", "2c", 0, 0.5, 0], ["In", "4h", 0.2506, 0.875, 0.5]], "relaxed_in": "r²SCAN", "before_relaxation": {"source": "a calculated one from the Alexandria database", "space_group": "Pbam", "cell": {"a": 6.367, "b": 12.714, "c": 4.498}, "sites": [["Sc", "2a", 0, 0, 0], ["Sc", "4g", 0.0029, 0.2545, 0], ["Sc", "4h", 0.2389, 0.6196, 0.5], ["Hf", "2c", 0, 0.5, 0], ["In", "4h", 0.2447, 0.8733, 0.5]]}}, "values": {"formation_energy_eV_per_atom": -0.307, "energy_above_hull_meV_per_atom": 63, "cohesive_energy_eV_per_atom": 4.22, "band_gap_eV": 0.0, "states_at_fermi_level_per_eV_per_atom": 0.69, "unenhanced_sommerfeld_coefficient_mJ_per_K2_per_mol_of_atoms": 1.62, "density_g_per_cm3": 5.74, "volume_Å3_per_atom": 22.87, "magnetic_order": "ferromagnetic", "kind_of_order_is_decided_in_this_method": true, "net_moment_μB_per_formula_unit": 4.28, "formation_energy_with_spin_orbit_eV_per_atom": -0.309, "band_gap_with_spin_orbit_eV": 0.0, "states_at_fermi_level_with_spin_orbit_per_eV_per_atom": 0.69, "dimensions_of_bonding": 3, "is_polar": false, "nearest_neighbours_Å": {"Sc–Hf": 3.16, "Sc–In": 3.16, "Sc–Sc": 3.18}, "neighbours": {"Sc1": "6 Sc (4 at 3.18 and 2 at 3.20 Å), 4 In at 3.19 Å and 2 Hf at 3.19 Å [cuboctahedron]", "Sc2": "7 Sc at 3.18 to 3.22 Å, 1 Hf at 3.18 Å and 4 In at 3.18 Å [cuboctahedron]", "Sc3": "2 Hf at 3.16 Å, 4 In at 3.16 to 3.22 Å and 6 Sc (4 at 3.18 and 2 at 3.22 Å) [cuboctahedron]", "Hf": "8 Sc (4 at 3.16, 2 at 3.18 and 2 at 3.19 Å) and 4 In at 3.18 Å [cuboctahedron]", "In": "10 Sc at 3.16 to 3.22 Å and 2 Hf at 3.18 Å [cuboctahedron]"}, "lowest_mixture_of_other_formulas": [{"formula": "Sc3In", "space_group": "P6_3/mmc", "share_of_atoms": 0.5, "formation_energy_eV_per_atom": -0.382, "structure_is_from": "the Materials Project"}, {"formula": "Sc2In", "space_group": "P6_3/mmc", "share_of_atoms": 0.375, "formation_energy_eV_per_atom": -0.477, "structure_is_from": "the Materials Project"}, {"formula": "Hf", "share_of_atoms": 0.125}], "energy_above_that_mixture_meV_per_atom": 63}, "run_times": {"relaxation_and_ground_state": ["The learned potential PET-MAD, first guess at the structure, which DFT may not use (16 atoms): 14 s on 4 vCPUs (AMD EPYC).", "r²SCAN single point, 2 runs (16 atoms): 21 s (24 k-points, spin-polarised) and 25 s (150 k-points, light settings) on 4 vCPUs.", "r²SCAN single point, 42 runs (spin-polarised): from 13 s (16 atoms, 150 k-points, light settings) to 89 s (32 atoms, 72 k-points, light settings) on 16 vCPUs, summing to 29 min.", "r²SCAN relaxation, 5 runs (spin-polarised): from 35 s (16 atoms, 96 k-points, 5 steps) to 1.8 min (32 atoms, 48 k-points, 5 steps) on 16 vCPUs (AMD EPYC), summing to 5.8 min.", "r²SCAN single point (16 atoms, 150 k-points, spin-polarised, light settings): 5.4 min on 16 vCPUs (AMD EPYC).", "r²SCAN single point with band energies (16 atoms, 240 k-points, bands at 133 k-points, spin-polarised): 44 s on 16 vCPUs (AMD EPYC).", "r²SCAN single point with density of states (16 atoms, 64 k-points, 512-point k-mesh for the density of states, spin-polarised): 28 s on 16 vCPUs (AMD EPYC).", "r²SCAN+SOC single point with density of states (16 atoms, 64 k-points, 512-point k-mesh for the density of states): 1.8 min on 16 vCPUs (AMD EPYC).", "Together these used 12 vCPU-hours."]}}